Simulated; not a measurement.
{"formula": "K3NS2O6·H2O", "space_group": "P-1", "property": "orbital make-up of the electronic states", "method": {"name": "r²SCAN, with Löwdin's projections of the states", "program": "our DFT code", "known_error": "In our tests on 61 crystals, our DFT code and VASP agreed within 0.05 eV on a centre and 1 point on a share nine times in ten, but another choice of orbitals often changes a share by 10 to 60% of itself, and typically moves a centre by 0.1 eV, or by 0.3 for an early metal's d and 0.7 for a metal's p."}, "notes": ["Our DFT code projects the states on free atoms' orbitals, made orthogonal by Löwdin's method, and our own script averages over energy, so counts and shares are approximate.", "A shell's centre is the mean energy of the middle 80% of its filled states, over all its element's atoms, and its marks are the means around their 10% and 90% points. Its count includes its share of the bonds, so a formally empty shell has one too.", "Energies are from the valence-band top, and states are counted down to −12 eV, or −17 for K 3p. A shell may have gaps between its marks, so its centre is a mean and needn't be a level. Weight in a distant band can pull a mark far out, and the centre too.", "The shares of the highest filled and the lowest empty state are means over any states that are degenerate with them. Those within 0.3 eV can differ, since a flatter band nearby can outweigh that state.", "The remaining notes are on the crystal's structure and ground state.", "The gap in r²SCAN is typically 20 to 30% too narrow, by our tests."], "caution": "Some of these results are doubtful; see the notes after them.", "values": {"filled_shells": {"K 3p": {"electrons_per_atom": 6.0, "centre_eV": -11.59, "lower_mark_eV": -11.8, "upper_mark_eV": -11.4}, "N 2p": {"electrons_per_atom": 4.3, "centre_eV": -2.75, "lower_mark_eV": -9.8, "upper_mark_eV": -0.1}, "H 1s": {"electrons_per_atom": 0.4, "centre_eV": -7.38, "lower_mark_eV": -8.4, "upper_mark_eV": -4.2}, "S 3p": {"electrons_per_atom": 1.3, "centre_eV": -6.61, "lower_mark_eV": -10.4, "upper_mark_eV": -4.1}, "O 2p": {"electrons_per_atom": 5.0, "centre_eV": -3.15, "lower_mark_eV": -7.0, "upper_mark_eV": -0.8}}, "shares_within_0.3_eV_of_the_valence_band_top_percent": {"N 2p": 53, "O 2p": 45, "S 3p": 1, "the rest": 2}, "shares_within_0.3_eV_of_the_conduction_band_bottom_percent": {"H 1s": 7, "O 2p": 3, "N 2p": 1, "the rest": 89}, "shares_of_the_highest_filled_state_percent": {"N 2p": 53, "O 2p": 44, "S 3p": 1, "the rest": 2}, "shares_of_the_lowest_empty_state_percent": {"H 1s": 6, "O 2p": 2, "the rest": 91}}, "structure": {"cell": {"a": 6.727, "b": 7.881, "c": 8.194, "alpha": 98.49, "beta": 91.01, "gamma": 103.4}, "sites": [["K", "2i", 0.1692, 0.169, 0.4255], ["K", "2i", 0.1839, 0.5537, 0.7601], ["K", "2i", 0.2965, 0.1516, 0.9342], ["N", "2i", 0.2525, 0.6229, 0.1243], ["H", "2i", 0.2719, 0.7962, 0.5253], ["H", "2i", 0.4048, 0.9503, 0.6507], ["S", "2i", 0.1842, 0.8066, 0.1475], ["S", "2i", 0.3547, 0.5611, 0.2777], ["O", "2i", 0.0239, 0.808, 0.2686], ["O", "2i", 0.103, 0.8163, 0.9823], ["O", "2i", 0.2162, 0.5541, 0.4167], ["O", "2i", 0.2652, 0.897, 0.6075], ["O", "2i", 0.3609, 0.9587, 0.1999], ["O", "2i", 0.3805, 0.3838, 0.2141], ["O", "2i", 0.4458, 0.317, 0.6698]], "relaxed_in": "r²SCAN", "starting_structure": "a measured one from the Crystallography Open Database"}, "ground_state": {"method": "r²SCAN", "program": "our DFT code", "energy_above_hull_meV_per_atom": 92, "magnetic_order": "none"}, "notes_on_the_results": {"notes": ["What a shell has below the lowest energy that is counted, as in the 2s bands of N, O and F, is left out, so its count can be short. That limit may run through a band here, so the marks and centres of S 3p may depend on it.", "The highest energy at which K 3p holds most of the states is −11.42 eV, and the next band begins 0.45 eV above that.", "The rest of the states lies in shells that aren't named, such as most elements' outer s, or in no orbital, as between the atoms. At the conduction-band bottom it is so large that the named shells are a poor description. Most metals' empty p shells aren't projected on, so their neighbours' counts and shares take in part of that weight."]}, "run_times": {"this_property": ["Our DFT code, r²SCAN single point with density of states (30 atoms, 48 k-points, 504-point k-mesh for the density of states): 77 s on 16 vCPUs (AMD EPYC)."]}}